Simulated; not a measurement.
{"formula": "RbNa2LiH4", "space_group": "Cmcm", "property": "refractive index and optical absorption", "method": {"name": "r²SCAN by independent particles, moved to HSE06's gap, without excitons, local fields, phonons or spin–orbit coupling", "program": "dft", "known_error": "In our tests on 54 crystals with direct gaps over 1.2 eV, it missed the refractive index measured below the gap by 3% on average, while Abbe numbers were about a quarter too high, and absorption near the edge was often only half the measured."}, "notes": ["Coordinates of k are in the reciprocal axes of the conventional cell.", "The remaining notes are on the crystal's structure and ground state.", "The gap in r²SCAN is typically 20 to 30% too narrow, by our tests."], "values": {"refractive_index_at_long_wavelengths": 1.66, "electronic_permittivity": 2.74, "refractive_index_at_589_nm": 1.7, "refractive_index_at_589_nm_by_polarisation": {"along a": 1.7, "along b": 1.71, "along c": 1.69}, "birefringence_at_long_wavelengths": 0.012, "birefringence_at_589_nm": 0.013, "abbe_number": 20, "onset_of_direct_absorption_at_1_per_μm_eV": 4.86, "onset_above_band_gap_eV": 0.15, "onset_of_direct_absorption_at_10_per_μm_eV": 5.39, "direct_absorption_at_589_nm_per_μm": 0, "efficiency_of_an_ideal_solar_cell_0.5_μm_thick_by_direct_absorption_percent": 0.0}, "structure": {"cell": {"a": 3.516, "b": 12.096, "c": 11.718}, "sites": [["Rb", "4c", 0, 0.0987, 0.25], ["Na", "8f", 0, 0.3642, 0.0441], ["Li", "4c", 0, 0.8281, 0.25], ["H", "4a", 0, 0, 0], ["H", "4c", 0, 0.4014, 0.25], ["H", "8f", 0, 0.2559, 0.6188]], "relaxed_in": "r²SCAN", "starting_structure": "a calculated one from the Alexandria database"}, "ground_state": {"method": "r²SCAN", "program": "dft", "energy_above_hull_meV_per_atom": 20, "magnetic_order": "none"}, "notes_on_the_results": {"notes": ["Every transition is moved up by 0.52 eV, which makes the least direct gap 4.86 eV, as in HSE06. The band gap in HSE06 is 4.70 eV, and without phonons nothing is absorbed between the two.", "The transition across r²SCAN's least direct gap, at the zone-boundary point k = (0.5, 0.5, 0), is allowed: its Kane energy 2|p|²/m is 1.67 eV, as a mean over polarisations (3.8 along a, 1.2 along b and 0.00 along c).", "Some polarisation reaches 1 per μm at 4.86 eV, and at 5.09 eV all of them do, a spread of 0.23 eV. By axis, it is first reached at 4.86 eV along a, 4.86 eV along b and 5.09 eV along c.", "Up to 12 eV, the mean ε₂, smoothed by 0.1 eV, has a peak of 6.6 at 6.0 eV.", "The onsets share the error of HSE06's gap. In our tests on crystals other than halides to which it gave 4 to 6 eV, HSE06 missed 14 measured band gaps by 0.4 eV on average, nearly always too narrow, and 28 edges of absorption by as much, either way."]}, "run_times": {"this_property": ["HSE06 single point with band energies (16 atoms, 24 k-points, bands at 6 k-points): 13 s on 16 vCPUs (Intel Xeon).", "r²SCAN single point with independent-particle optics (16 atoms, 80 k-points, 40-point k-mesh for the optics, 86 bands, k·p interpolation between the k-points): 59 s on 4 vCPUs (Intel Xeon).", "r²SCAN single point with independent-particle optics (16 atoms, 80 k-points, 1 k-point for the optics, 30 empty bands): 15 s on 4 vCPUs (Intel Xeon).", "Together these used 8.4 vCPU-minutes."]}}